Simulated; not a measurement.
{"what": "the Ge 2p and Si 2p XPS lines at a defect", "defect": "a vacancy of Si", "place": "7.6 Å into the Si₀.₇₅Ge₀.₂₅ from interface 1, the (001) interface of Si₀.₇₅Ge₀.₂₅ under Si", "stack": "Si₀.₇₅Ge₀.₂₅ on Si(001)", "series": ["XPS lines: the Si vacancy in a stack of Si₀.₇₅Ge₀.₂₅ on Si(001), by its depth at interface 1, the (001) interface of Si₀.₇₅Ge₀.₂₅ under Si", "XPS lines: the vacancy at site 66 in a stack of Si₀.₇₅Ge₀.₂₅ on Si(001), and in stacks of the same bonding, by the alloy's share of Ge"], "model": "The clean cell has 240 atoms and is 12.2 × 12.2 Å in the plane. It repeats 17 Å of Si₀.₇₅Ge₀.₂₅ and 16 Å of Si, with no vacuum. The cell is a coherent (001) superlattice of 17 Å of Si₀.₇₅Ge₀.₂₅ and 16 Å of Si, with Si's r²SCAN lattice constant in the plane (a = 5.444 Å). The Si₀.₇₅Ge₀.₂₅ is compressed by 0.9%. The alloy is quasi-random, with nearly its mean composition in each plane, and its band edges are those of a small cell that was chosen to match larger random ones'. It was built from the ideal lattices, and r²SCAN relaxed its atoms and, with the alloy ordered, its period.", "method": "XPS binding energies by ΔSCF in VASP 6.6.1, with plane waves to 420 eV and PAW potentials, in the screened hybrid HSE06, the meta-GGA r²SCAN and the GGA PBEsol, each self-consistent. A binding energy is the total energy with one core electron taken from one atom, less the ground state's, with the atoms held. The valence electrons relax about the hole. The hole is spherical and has no spin, and the other core electrons are frozen, so there are no multiplets, spin–orbit splittings, satellites or widths. The structures were relaxed beforehand in our DFT code's HSE06. The runs have the one k-point (¼, ¼, ¼). The electron leaves the cell, and the hole's periodic images are removed by this study's own solution of Komsa and Pasquarello's model, with the layers' calculated optical permittivities. That leaves a lone hole at its nearest interface, with the thick layer on each side going on for ever, and with any layer of under 8.5 Å between them as it is. No layer has free carriers. The defect has the lowest form that a search found near its site, from starts that were built by rule or proposed by learned potentials. It's named as it was built, and its bonds show what it became. Only a few of the added and near atoms have a hole. Most near ones were picked for a bond to an added atom or for the largest change of their potential in our DFT code, so they aren't typical. Each charge has the spin that a search for lower electronic states found in our DFT code, and keeps it with the hole. Of the charges that stayed at the defect, those given are up to three that HSE06 has lowest as the Fermi level crosses the gap of Si₀.₇₅Ge₀.₂₅, with the one at its top, and the neutral one of a bare O vacancy. None under −4 was tried, and those over +4 only for some impurities and added protons. The defect's own images are removed by that model too, with static permittivities, and its cell is lined up with the clean stack at the far atoms. The PAW files are Ge_d_GW and Si_GW. VASP's warning from BRMIX comes once, as a charged cell's run starts from neutral atoms' densities, and is harmless there. Where mixing didn't settle, a run went on by direct minimisation, and any error from FEXCP is that first try's.", "known_errors": "Against measurements, this study's HSE06 values (r²SCAN's at metals) were off on average by 0.32 eV (28.4%) in 55 shifts of atoms at interfaces or defects (with the right sign in 50 of the 51 of 0.3 eV or more), 0.33 eV (12.1%) in 16 shifts between layers (with the right sign in 16 of the 16 of 0.3 eV or more) and 0.42 eV (42% of a typical shift of 1 eV) in 38 lines counted from another element's or from a metal's Fermi level. Our marks are 25% with nine right signs in ten for each of the first two groups, and 0.5 eV for the third. By those, the first misses. Without GeO₂'s values, whose miss led us to change Ge's PAW file, the first group was 0.29 eV (26.6%) off, and the first misses. 49 more measured values have no calculated one. A measured peak's assignment to a bonding is itself often inferred, and some were measured on another shell, as Ga's and Ge's 3d. Of the shifts in the first two groups, Ge's 5 were 0.70 eV (39%) off, too small; Si's 36 were 0.20 eV (10.8%) off. As a test of the frozen core, HSE06's shifts between gas molecules were set against all-electron ΔSCF in PySCF: Ge 2p was, on average over 4 shifts, 0.04 eV (1%) too large; Si 2p was, on average over 5 shifts, 0.26 eV (12%) too large. In r²SCAN, a cell of twice the area moved six shifts in three clean stacks by up to 0.04 eV (4% of a shift of 1 eV), and a 4 × 4 mesh of k-points by up to 0.01. A shift between two layers includes this model's interface dipole. Its error can only be judged from the band offsets, which have the functional's own error too. In our DFT code's HSE06 its barrier for holes from Si₀.₇₅Ge₀.₂₅ into Si, as a mean over its interfaces, is 0.04 eV (21%) over the median of 4 laboratories' measurements. Over this study's defects the size checks average 0.02, 0.03 and 0.07 eV at charges 0, ±1 and ±2 (about 9, 3 and 6% of the initial-state changes), though far-reaching forms have none. At ±3 and ±4, where few have one, the correction for the defect's images averages 0.4 eV (25%). No higher charge has one, so those are the least sure. ", "notes": ["In HSE06, r²SCAN and PBEsol the hole on Si77 in charge −1 moves the unpaired electrons among the defect's atoms, which is counted in its screening, though sudden photoemission need not do that.", "In HSE06, r²SCAN and PBEsol the hole on Si56 in charge −1 moves the unpaired electrons among the defect's atoms, which is counted in its screening, though sudden photoemission need not do that.", "An unpaired electron splits the lines of the atoms that it lies on, and the values are of the mean."], "conventions": "A shift is positive where the binding energy is higher, and counts from a layer's mean line in the clean stack: Ge 2p and Si 2p from that of the Si₀.₇₅Ge₀.₂₅. A mean line is that of the layer's regular inner atoms, with their mean initial state and the mean screening of up to three of them. A shift's initial-state part is that of the core's Kohn–Sham level in the ground state, and its final-state part is the rest, which comes from how the hole is screened. Each binding energy is calculated as a difference from the same line in a gas, and put on an absolute scale by the measured Si 2p at 107.3 eV in SiH₄ (as given in Ozaki, arXiv:1607.05544, 2016). A shift uses no measured value. The valence edge of Si₀.₇₅Ge₀.₂₅ is its bulk's, at the layer's middle in the clean stack, in each functional's own bands, and a crystal's includes spin–orbit coupling. Its distance from this cell's last filled level is our DFT code's, with r²SCAN's for PBEsol. A measurement from the Fermi level is higher by that level's height over the edge. An IAO charge is an atom's charge in our DFT code's intrinsic atomic orbitals, in HSE06, without the hole. Atoms keep their numbers in the clean stack. A depth counts from the plane that divides two layers, which an interface's own atoms can lie on either side of. Interface 1 is the (001) interface of Si₀.₇₅Ge₀.₂₅ under Si. Interface 2 is the (001) interface of Si under Si₀.₇₅Ge₀.₂₅. Added atoms follow the last. A change is an atom's binding energy with the defect, less its own in the clean stack. Places in Å count from the defect's centre, with z across the layers. A size check is what a cell of twice the area, relaxed again, would add to a line's initial-state part, going by the potential at that atom in our DFT code's HSE06. The values don't include it.", "mean_lines_of_the_clean_stack": [{"line": "Si 2p", "layer": "Si₀.₇₅Ge₀.₂₅", "inner_atoms": 60, "of_which_a_hole_counts_in_the_mean": 1, "shift_eV": "the zero", "Si 2p binding energy from the valence edge of Si₀.₇₅Ge₀.₂₅, eV": {"HSE06": 99.37, "r²SCAN": 99.5, "PBEsol": 99.82}, "standard_deviation_of_their_initial_state_shifts_in_PBEsol_eV": 0.05, "slope_of_the_layer's_initial_state_shifts_along_z_in_PBEsol_eV_per_nm": 0.0, "part of the line that is screening by the other layers, in the continuum model, eV": 0.0}, {"line": "Ge 2p", "layer": "Si₀.₇₅Ge₀.₂₅", "inner_atoms": 20, "of_which_a_hole_counts_in_the_mean": 1, "shift_eV": "the zero", "Ge 2p binding energy from the valence edge of Si₀.₇₅Ge₀.₂₅, less that of gaseous GeH₄ from the vacuum, eV": {"HSE06": -7.97, "r²SCAN": -7.83, "PBEsol": -7.58}, "standard_deviation_of_their_initial_state_shifts_in_PBEsol_eV": 0.01, "slope_of_the_layer's_initial_state_shifts_along_z_in_PBEsol_eV_per_nm": 0.0, "part of the line that is screening by the other layers, in the continuum model, eV": 0.0}, {"line": "Si 2p", "layer": "Si", "inner_atoms": 80, "of_which_a_hole_counts_in_the_mean": 1, "shift_eV": {"HSE06": 0.0, "r²SCAN": 0.0, "PBEsol": 0.0}, "Si 2p binding energy from the valence edge of Si₀.₇₅Ge₀.₂₅, eV": {"HSE06": 99.37, "r²SCAN": 99.5, "PBEsol": 99.81}, "standard_deviation_of_their_initial_state_shifts_in_PBEsol_eV": 0.0, "slope_of_the_layer's_initial_state_shifts_along_z_in_PBEsol_eV_per_nm": 0.0, "part of the line that is screening by the other layers, in the continuum model, eV": 0.0}], "the_same_atoms_in_the_clean_stack": [{"atom": "Ge73", "place": "6.2 Å into the Si₀.₇₅Ge₀.₂₅ from interface 1", "bonds_angstrom": {"Si63": 2.378, "Si66": 2.388, "Si83": 2.392, "Ge86": 2.431}, "iao_charge": -0.07, "Ge 2p shift, eV": {"HSE06": -0.02, "r²SCAN": -0.02, "PBEsol": -0.01}, "parts_of_PBEsol's_shift_eV": {"initial_state": -0.01, "final_state": 0.0}}, {"atom": "Si77", "place": "6.2 Å into the Si₀.₇₅Ge₀.₂₅ from interface 1", "bonds_angstrom": {"Si66": 2.354, "Si62": 2.354, "Si81": 2.358, "Si87": 2.359}, "iao_charge": 0.0, "Si 2p shift, eV": {"HSE06": -0.01, "r²SCAN": -0.01, "PBEsol": -0.01}, "parts_of_PBEsol's_shift_eV": {"initial_state": -0.03, "final_state": 0.02}}, {"atom": "Si56", "place": "7.6 Å into the Si₀.₇₅Ge₀.₂₅ from interface 2", "bonds_angstrom": {"Si41": 2.345, "Si61": 2.356, "Si46": 2.358, "Si66": 2.358}, "iao_charge": 0.0, "Si 2p shift, eV": {"HSE06": -0.02, "r²SCAN": -0.02, "PBEsol": -0.02}, "parts_of_PBEsol's_shift_eV": {"initial_state": -0.05, "final_state": 0.03}}], "with_the_defect": [{"charge": "0", "net_spin_moment_mu_B": 0, "Fermi levels at which our DFT code's HSE06 has it lowest of the charges that stayed at the defect, in eV over the valence edge of Si₀.₇₅Ge₀.₂₅ where that layer comes nearest, in a gap of 0.91 eV": [0.0, 0.57], "place": "7.6 Å into the Si₀.₇₅Ge₀.₂₅ from interface 1", "atoms_with_a_hole": [{"atom": "Ge73", "which": "2.0 Å from the defect's centre", "place": "6.2 Å into the Si₀.₇₅Ge₀.₂₅ from interface 1", "bonds_angstrom": {"Si83": 2.418, "Ge86": 2.455, "Si63": 2.546}, "bond_angles_degrees": [98, 99, 106], "iao_charge": -0.07, "Ge 2p shift, eV": {"HSE06": -0.02, "r²SCAN": -0.15, "PBEsol": -0.17}, "parts_of_PBEsol's_shift_eV": {"initial_state": 0.1, "final_state": -0.27}, "change_eV": {"HSE06": -0.01, "r²SCAN": -0.13, "PBEsol": -0.16}, "parts_of_PBEsol's_change_eV": {"initial_state": 0.11, "final_state": -0.27}, "size_check_eV": -0.01}, {"atom": "Si77", "which": "2.1 Å from the defect's centre", "place": "6.1 Å into the Si₀.₇₅Ge₀.₂₅ from interface 1", "bonds_angstrom": {"Si87": 2.36, "Si81": 2.362, "Si62": 2.483}, "bond_angles_degrees": [101, 102, 108], "iao_charge": 0.0, "Si 2p shift, eV": {"HSE06": 0.05, "r²SCAN": -0.06, "PBEsol": -0.07}, "parts_of_PBEsol's_shift_eV": {"initial_state": 0.38, "final_state": -0.45}, "change_eV": {"HSE06": 0.06, "r²SCAN": -0.05, "PBEsol": -0.05}, "parts_of_PBEsol's_change_eV": {"initial_state": 0.41, "final_state": -0.46}, "size_check_eV": -0.01}, {"atom": "Si56", "which": "2.1 Å from the defect's centre", "place": "7.5 Å into the Si₀.₇₅Ge₀.₂₅ from interface 2", "bonds_angstrom": {"Si41": 2.348, "Si46": 2.355, "Si61": 2.49}, "bond_angles_degrees": [100, 101, 107], "iao_charge": -0.03, "Si 2p shift, eV": {"HSE06": -0.03, "r²SCAN": -0.14, "PBEsol": -0.13}, "parts_of_PBEsol's_shift_eV": {"initial_state": 0.29, "final_state": -0.42}, "change_eV": {"HSE06": -0.01, "r²SCAN": -0.12, "PBEsol": -0.11}, "parts_of_PBEsol's_change_eV": {"initial_state": 0.34, "final_state": -0.45}, "size_check_eV": 0.03}], "near_atoms_angstrom": {"Ge73": [0.49, -1.35, 1.43], "Si54": [1.42, 0.44, -1.41], "Si56": [-1.43, -0.51, -1.42], "Si77": [-0.48, 1.41, 1.48], "Si62": [-1.16, 3.32, 0.04], "Si64": [3.38, 1.12, -0.02], "Si63": [1.17, -3.38, 0.06], "Si61": [-3.38, -1.17, -0.03], "Si47": [1.19, 2.36, -2.73], "Si41": [-2.41, 1.18, -2.72], "Si43": [2.37, -1.21, -2.79], "Si87": [1.21, 2.38, 2.82], "Si46": [-1.18, -2.4, -2.82], "Si81": [-2.41, 1.16, 2.81], "Ge86": [-1.25, -2.41, 2.81], "Si83": [2.45, -1.18, 2.83], "Si57": [0.58, 4.15, -1.34]}, "PBEsol's initial-state changes of the near atoms' lines, with no hole, eV": {"Ge73 2p": 0.11, "Si54 2p": 0.4, "Si56 2p": 0.34, "Si77 2p": 0.41, "Si62 2p": 0.28, "Si64 2p": 0.26, "Si63 2p": 0.27, "Si61 2p": 0.26, "Si47 2p": -0.04, "Si41 2p": -0.07, "Si43 2p": -0.07, "Si87 2p": -0.08, "Si46 2p": -0.08, "Si81 2p": -0.06, "Ge86 2p": -0.07, "Si83 2p": -0.09, "Si57 2p": 0.01}}, {"charge": "−1", "net_spin_moment_mu_B": 1, "hirshfeld_spins_in_dft's_HSE06": {"Ge73": 0.13, "Si77": 0.28}, "Fermi levels at which our DFT code's HSE06 has it lowest of the charges that stayed at the defect, in eV over the valence edge of Si₀.₇₅Ge₀.₂₅ where that layer comes nearest, in a gap of 0.91 eV": [0.57, 0.75], "place": "7.6 Å into the Si₀.₇₅Ge₀.₂₅ from interface 1", "atoms_with_a_hole": [{"atom": "Ge73", "which": "2.0 Å from the defect's centre", "place": "6.3 Å into the Si₀.₇₅Ge₀.₂₅ from interface 1", "bonds_angstrom": {"Si83": 2.415, "Si63": 2.472, "Ge86": 2.478}, "bond_angles_degrees": [98, 100, 101], "iao_charge": -0.2, "Ge 2p shift, eV": {"HSE06": -0.86, "r²SCAN": -0.86, "PBEsol": -0.75}, "parts_of_PBEsol's_shift_eV": {"initial_state": -0.56, "final_state": -0.19}, "change_eV": {"HSE06": -0.84, "r²SCAN": -0.85, "PBEsol": -0.74}, "parts_of_PBEsol's_change_eV": {"initial_state": -0.55, "final_state": -0.19}, "size_check_eV": 0.0}, {"atom": "Si77", "which": "2.2 Å from the defect's centre", "place": "6.2 Å into the Si₀.₇₅Ge₀.₂₅ from interface 1", "bonds_angstrom": {"Si81": 2.35, "Si87": 2.356, "Si62": 2.398}, "bond_angles_degrees": [104, 105, 106], "iao_charge": -0.11, "Si 2p shift, eV": {"HSE06": -0.84, "r²SCAN": -0.85, "PBEsol": -0.73}, "parts_of_PBEsol's_shift_eV": {"initial_state": -0.33, "final_state": -0.4}, "change_eV": {"HSE06": -0.83, "r²SCAN": -0.84, "PBEsol": -0.72}, "parts_of_PBEsol's_change_eV": {"initial_state": -0.29, "final_state": -0.43}, "size_check_eV": -0.03}, {"atom": "Si56", "which": "2.0 Å from the defect's centre", "place": "7.6 Å into the Si₀.₇₅Ge₀.₂₅ from interface 2", "bonds_angstrom": {"Si41": 2.351, "Si46": 2.371, "Si61": 2.501}, "bond_angles_degrees": [98, 100, 106], "iao_charge": 0.0, "Si 2p shift, eV": {"HSE06": -0.3, "r²SCAN": -0.37, "PBEsol": -0.31}, "parts_of_PBEsol's_shift_eV": {"initial_state": 0.12, "final_state": -0.43}, "change_eV": {"HSE06": -0.29, "r²SCAN": -0.34, "PBEsol": -0.29}, "parts_of_PBEsol's_change_eV": {"initial_state": 0.17, "final_state": -0.46}, "size_check_eV": 0.05}], "near_atoms_angstrom": {"Si54": [1.33, 0.39, -1.33], "Ge73": [0.58, -1.42, 1.28], "Si56": [-1.38, -0.47, -1.39], "Si77": [-0.55, 1.58, 1.4], "Si64": [3.36, 1.08, 0.0], "Si61": [-3.36, -1.13, -0.02], "Si62": [-1.21, 3.45, 0.06], "Si63": [1.22, -3.49, 0.09], "Si47": [1.16, 2.33, -2.68], "Si43": [2.35, -1.22, -2.75], "Si41": [-2.42, 1.19, -2.7], "Ge86": [-1.17, -2.4, 2.75], "Si46": [-1.17, -2.38, -2.78], "Si87": [1.17, 2.38, 2.79], "Si81": [-2.41, 1.21, 2.79], "Si83": [2.43, -1.24, 2.81], "Si74": [2.94, 2.97, 1.37]}, "PBEsol's initial-state changes of the near atoms' lines, with no hole, eV": {"Si54 2p": 0.3, "Ge73 2p": -0.55, "Si56 2p": 0.17, "Si77 2p": -0.29, "Si64 2p": 0.05, "Si61 2p": 0.07, "Si62 2p": -0.13, "Si63 2p": -0.18, "Si47 2p": -0.2, "Si43 2p": -0.24, "Si41 2p": -0.26, "Ge86 2p": -0.33, "Si46 2p": -0.25, "Si87 2p": -0.32, "Si81 2p": -0.31, "Si83 2p": -0.4, "Si74 2p": -0.19}}, {"charge": "−2", "net_spin_moment_mu_B": 0, "Fermi levels at which our DFT code's HSE06 has it lowest of the charges that stayed at the defect, in eV over the valence edge of Si₀.₇₅Ge₀.₂₅ where that layer comes nearest, in a gap of 0.91 eV": [0.75, 0.91], "place": "7.6 Å into the Si₀.₇₅Ge₀.₂₅ from interface 1", "new_bonds_angstrom": {"Si54–Ge73": 2.67}, "atoms_with_a_hole": [{"atom": "Ge73", "which": "2.1 Å from the defect's centre", "place": "6.5 Å into the Si₀.₇₅Ge₀.₂₅ from interface 1", "bonds_angstrom": {"Si63": 2.391, "Si83": 2.411, "Ge86": 2.522, "Si54": 2.674}, "iao_charge": -0.15, "Ge 2p shift, eV": {"HSE06": -0.94, "r²SCAN": -0.92, "PBEsol": -0.81}, "parts_of_PBEsol's_shift_eV": {"initial_state": -0.7, "final_state": -0.11}, "change_eV": {"HSE06": -0.92, "r²SCAN": -0.9, "PBEsol": -0.79}, "parts_of_PBEsol's_change_eV": {"initial_state": -0.68, "final_state": -0.11}, "size_check_eV": -0.04}, {"atom": "Si77", "which": "2.1 Å from the defect's centre", "place": "6.5 Å into the Si₀.₇₅Ge₀.₂₅ from interface 1", "bonds_angstrom": {"Si62": 2.356, "Si87": 2.363, "Si81": 2.424}, "bond_angles_degrees": [100, 100, 108], "iao_charge": -0.13, "Si 2p shift, eV": {"HSE06": -0.98, "r²SCAN": -0.97, "PBEsol": -0.83}, "parts_of_PBEsol's_shift_eV": {"initial_state": -0.65, "final_state": -0.18}, "change_eV": {"HSE06": -0.97, "r²SCAN": -0.95, "PBEsol": -0.82}, "parts_of_PBEsol's_change_eV": {"initial_state": -0.61, "final_state": -0.21}, "size_check_eV": 0.01}, {"atom": "Si56", "which": "2.1 Å from the defect's centre", "place": "7.6 Å into the Si₀.₇₅Ge₀.₂₅ from interface 2", "bonds_angstrom": {"Si41": 2.343, "Si46": 2.355, "Si61": 2.434}, "bond_angles_degrees": [99, 102, 107], "iao_charge": -0.1, "Si 2p shift, eV": {"HSE06": -0.91, "r²SCAN": -0.9, "PBEsol": -0.77}, "parts_of_PBEsol's_shift_eV": {"initial_state": -0.58, "final_state": -0.19}, "change_eV": {"HSE06": -0.89, "r²SCAN": -0.87, "PBEsol": -0.74}, "parts_of_PBEsol's_change_eV": {"initial_state": -0.54, "final_state": -0.2}, "size_check_eV": 0.03}], "near_atoms_angstrom": {"Si54": [0.96, 0.31, -0.75], "Ge73": [0.78, -1.58, 1.13], "Si77": [-0.38, 1.7, 1.17], "Si56": [-1.51, -0.52, -1.39], "Si47": [1.08, 2.18, -2.47], "Si64": [3.35, 1.07, 0.03], "Si43": [2.19, -1.12, -2.53], "Si61": [-3.45, -1.15, -0.07], "Si81": [-2.26, 1.22, 2.63], "Ge86": [-1.11, -2.33, 2.62], "Si62": [-1.23, 3.58, 0.03], "Si41": [-2.49, 1.16, -2.69], "Si87": [1.21, 2.43, 2.75], "Si63": [1.28, -3.65, 0.04], "Si46": [-1.24, -2.39, -2.79], "Si83": [2.51, -1.23, 2.78], "Si71": [-4.13, 0.61, 1.34]}, "PBEsol's initial-state changes of the near atoms' lines, with no hole, eV": {"Si54 2p": 0.48, "Ge73 2p": -0.68, "Si77 2p": -0.61, "Si56 2p": -0.54, "Si47 2p": -0.41, "Si64 2p": -0.5, "Si43 2p": -0.5, "Si61 2p": -0.26, "Si81 2p": -0.3, "Ge86 2p": -0.37, "Si62 2p": -0.5, "Si41 2p": -0.53, "Si87 2p": -0.56, "Si63 2p": -0.53, "Si46 2p": -0.56, "Si83 2p": -0.57, "Si71 2p": -0.4}}], "agreement_of_the_functionals_on_the_changes": {"margin": 0.1, "all methods": {"on_each_atom's_sign": {"agree": 6, "disagree": 0, "too_close_to_tell": 3}, "on_each_pair's_order": {"agree": 23, "disagree": 0, "too_close_to_tell": 13}}, "r²SCAN against HSE06": {"on_each_atom's_sign": {"agree": 6, "disagree": 0, "too_close_to_tell": 3}, "on_each_pair's_order": {"agree": 24, "disagree": 0, "too_close_to_tell": 12}, "mean_difference": -0.0389, "mean_absolute_difference_as_percent_of_the_mean_size": 9.8, "mean_absolute_difference_in_changes_between_atoms_as_percent_of_their_mean_size": 13.6}, "PBEsol against HSE06": {"on_each_atom's_sign": {"agree": 6, "disagree": 0, "too_close_to_tell": 3}, "on_each_pair's_order": {"agree": 23, "disagree": 0, "too_close_to_tell": 13}, "mean_difference": 0.0311, "mean_absolute_difference_as_percent_of_the_mean_size": 20.7, "mean_absolute_difference_in_changes_between_atoms_as_percent_of_their_mean_size": 27.8}}, "median minutes for one hole on 32 CPUs, with each functional starting from the last one's orbitals": {"PBEsol": 4.8, "r²SCAN": 8.1, "HSE06": 30.1}, "run_times": ["single points of the ground state in VASP, in PBEsol, then r²SCAN, then HSE06, 4 runs (239 to 240 atoms): 3,167 to 5,275 s each on 32 vCPUs (AMD EPYC, Intel Xeon).", "single points with a core hole in VASP, in PBEsol, then r²SCAN, then HSE06, 15 runs (239 to 240 atoms): 1,718 to 5,307 s each on 32 vCPUs (AMD EPYC, Intel Xeon).", "single points with a core hole in VASP, in PBEsol, then r²SCAN (239 atoms): 1,542 s on 32 vCPUs (AMD EPYC)."]}